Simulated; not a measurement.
{"formula": "Sc2V2Ge2C", "space_group": "I4/mmm", "property": "electric field gradients and quadrupole couplings", "method": {"name": "r²SCAN", "program": "dft", "known_error": "In our tests on 74 crystals, none a known magnet or with a U, 83 quadrupole couplings lay typically 10% from the measured ones, but small ones can be far off, and in four salts with nearly degenerate d orbitals Fe's Mössbauer splittings were mostly 1.6 to 3 times too large."}, "notes": ["The gradients are for atoms at rest. Vzz is the tensor's principal value of largest size. A coupling is the size of eQVzz/h, for the isotope's tabulated quadrupole moment Q (Stone, IAEA, INDC(NDS)-0833, 2021).", "The remaining notes are on the crystal's structure and ground state.", "r²SCAN can give a metal moments that are too large, or that the real one lacks, and can choose the wrong order."], "caution": "Some of these results are doubtful; see the notes after them.", "structure": {"cell": {"a": 3.986, "c": 13.919}, "sites": [["Sc", "4e", 0, 0, 0.163], ["V", "4c", 0, 0.5, 0], ["Ge", "4e", 0, 0, 0.3687], ["C", "2a", 0, 0, 0]], "relaxed_in": "r²SCAN", "starting_structure": "a calculated one from the Alexandria database"}, "values": {"sites": {"Sc": {"Vzz_1e21_V_per_m2": -4.31, "asymmetry": 0.07, "isotope": "45Sc", "quadrupole_coupling_size_MHz": 22.9, "highest_NQR_line_MHz": 4.92}, "V": {"Vzz_1e21_V_per_m2": -11.0, "asymmetry": 0.16, "Vzz_axis": "at right angles to c (towards a neighbouring C)", "isotope": "51V", "quadrupole_coupling_size_MHz": 13.8, "highest_NQR_line_MHz": 2.94}, "Ge": {"Vzz_1e21_V_per_m2": -2.77, "asymmetry": 0.01, "isotope": "73Ge", "quadrupole_coupling_size_MHz": 13.1, "highest_NQR_line_MHz": 2.19}, "C": {"Vzz_1e21_V_per_m2": 1.39, "asymmetry": 0.22}}}, "ground_state": {"method": "r²SCAN", "program": "dft", "energy_above_hull_meV_per_atom": 0, "magnetic_order": "antiferromagnetic"}, "notes_on_the_results": {"notes": ["By Löwdin's projections, V's d orbitals hold 3.88 electrons, and dxy + dx²−y² − (dxz + dyz)/2 − dz² is 0.00, with z along the axis of Vzz. These counts move charge from anions to cations, so they compare only between sites with like neighbours, and to about 0.03 electron. A positive imbalance makes Vzz more positive, but uneven p orbitals, which aren't counted, often outweigh it.", "At Sc, Ge and C, a coarser mesh of k-points may change the gradient by up to a quarter, or by 0.04 × 10²¹ V/m² where it is small.", "The gradients are those of the magnetic state, whose order, uneven filling of the orbitals or slight distortion can give a site a gradient or an asymmetry that the structure's symmetry forbids. Where it makes a site's atoms differ, the largest is given. Vzz runs from −2.77 to −1.85 at Ge. An NQR line leaves out the hyperfine field of that order, which would split it.", "The remaining notes are on the crystal's structure and ground state.", "In its magnetic order, a distortion shifts atoms by up to 0.02 Å, which is averaged out in the structure that is given."]}, "run_times": {"this_property": ["r²SCAN single point with electric field gradients, 2 runs (28 atoms, spin-polarised): 67 s (120 k-points) and 1.9 min (245 k-points) on 16 vCPUs (AMD EPYC).", "r²SCAN single point (28 atoms, 245 k-points, spin-polarised): 2.5 min on 16 vCPUs (AMD EPYC).", "Together these used 87 vCPU-minutes."]}}